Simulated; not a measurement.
{"formula": "Zr3O3N2", "space_group": "Cm", "property": "point defect", "of": {"defect": "interstitial H"}, "method": {"name": "DD-RSH-CAM supercell at one k-point, with the atoms held where r²SCAN left them after a search in PBEsol, and corrected for its size", "program": "VASP 6.6.1, with our DFT code for the band gap and the permittivities, and pydefect 0.10.1 for the correction", "known_error": "Hydrogen's levels were 0.13 eV from measured ones on average in eight semiconductors, though in wide gaps it came out deep where a shallow state is also seen."}, "notes": ["Charges from +1 to −1 were calculated, in a supercell of 80 atoms whose images lie 10.6 Å apart. There, at one mean-value k-point, away from Γ, VASP relaxed twelve defect structures with PBEsol, and then, with r²SCAN, the best at each charge that the defect held. A relaxation stops, often at its first step in the second functional, once it is predicted to gain under 4 meV more in the first or 8 meV in the second, and that gain is counted. One that runs out of steps may have up to 50 meV left. The size correction (after Kumagai and Oba) uses a static permittivity of 13 to 25 by axis.", "Only its likeliest places were calculated, so a lower one may have been missed. Only the nearest neighbours are listed, so longer bonds may be left out.", "The remaining notes are on the crystal's structure and ground state.", "The gap in r²SCAN is typically 20 to 30% too narrow, by our tests."], "structure": {"cell": {"a": 10.599, "b": 4.053, "c": 10.655, "beta": 90.39}, "sites": [["Zr", "2a", 0, 0, 0], ["Zr", "2a", 0.0025, 0, 0.3707], ["Zr", "2a", 0.0473, 0, 0.6823], ["Zr", "2a", 0.665, 0, 0.1903], ["Zr", "2a", 0.7147, 0, 0.4939], ["Zr", "2a", 0.7173, 0, 0.8711], ["O", "2a", 0.5504, 0, 0.0058], ["O", "2a", 0.6104, 0, 0.6866], ["O", "2a", 0.8093, 0, 0.046], ["O", "2a", 0.8124, 0, 0.3187], ["O", "2a", 0.8975, 0, 0.8155], ["O", "2a", 0.9018, 0, 0.5503], ["N", "2a", 0.0934, 0, 0.1785], ["N", "2a", 0.1531, 0, 0.8607], ["N", "2a", 0.1578, 0, 0.516], ["N", "2a", 0.5596, 0, 0.3595]], "relaxed_in": "r²SCAN", "starting_structure": "a calculated one from the Materials Project"}, "values": {"host_band_gap_eV": 4.59, "stable_charges": [1, -1], "transition_levels": [{"charges": "+1/-1", "above_valence_band_eV": 3.44, "below_conduction_band_eV": 1.15}]}, "ground_state": {"method": "r²SCAN", "program": "our DFT code", "energy_above_hull_meV_per_atom": 3, "magnetic_order": "none"}, "notes_on_the_results": {"notes": ["VASP then ran DD-RSH-CAM on two of the defect's structures and on the perfect cell, with the atoms held. Those are the states that were stable in r²SCAN or might become so, and the hybrid hasn't tested any other charge. The valence-band top is the perfect cell's highest level, moved by r²SCAN's step from its k-point to the true top, and the gap of 4.6 eV is DD-RSH-CAM's by our DFT code. DD-RSH-CAM's share of exact exchange falls from 100% at short range to 18% at long range, which is the inverse of the crystal's electronic permittivity, and is half way between at 0.4 Å. Where a band edge is made of d levels whose shell isn't full, DD-RSH-CAM's gap can be far too wide: by 1 to 3 eV in the monoxides from MnO to NiO (Liu et al., 2020, J. Phys.: Condens. Matter 32, 015502). In our tests it is 0.7 eV too wide in TiO₂, whose shell is empty, and in LiCoO₂, whose cobalt has no moment, it is 6.5 eV where HSE06 gives 4.2.", "As the Fermi level rises through the gap, the defect's charge goes from +1 to −1. (+1/−1) lies 3.44 eV above the valence-band top and 1.15 eV below the conduction-band bottom. It takes more than one electron at once (negative U), and there the charge 0 lies 1.12 eV higher by a hydrogen-like estimate.", "Counting from the valence-band top, the study from r²SCAN's energies, in HSE06's gap of 3.9 eV, has (+1/−1) at 2.83 eV. That puts (+1/−1) 1.05 eV below HSE06's conduction-band bottom.", "At a charge of +1, it has 1 N at 1.04 Å. At a charge of −1, it has 2 Zr at 2.02 to 2.06 Å, 3 O at 2.32 to 2.35 Å and 1 N at 2.46 Å."]}, "run_times": {"this_property": ["Our DFT code, r²SCAN DFPT permittivity and Born charges with their ground state (16 atoms, 48 k-points, further k-points of its own for the field's response): 18 s on 16 vCPUs (AMD EPYC).", "Our DFT code, RPA@r²SCAN dielectric matrix at one q-point with its ground state (16 atoms, 3 k-points, 955 empty bands, 150 eV screening cutoff): 29 s on 16 vCPUs (AMD EPYC).", "Our DFT code, DD-RSH-CAM single point (16 atoms, 24 k-points): 56 s on 16 vCPUs (AMD EPYC).", "Our DFT code, DD-RSH-CAM's screened stand-in single point with band energies (16 atoms, 24 k-points, bands at 4 k-points): 1.8 min on 16 vCPUs (AMD EPYC).", "Our DFT code, r²SCAN single point (16 atoms, 48 k-points): 8 s on 4 vCPUs (AMD EPYC).", "Our DFT code, HSE06 single point with band energies (16 atoms, 24 k-points, bands at 4 k-points): 72 s on 16 vCPUs (AMD EPYC).", "Our DFT code, r²SCAN single point with band energies (16 atoms, 98 k-points, bands at 4 k-points): 15 s on 4 vCPUs (AMD EPYC).", "Our DFT code, r²SCAN DFPT Γ-point phonons, permittivity and Born charges with their ground state (16 atoms, 48 k-points, further k-points of its own for the field's response): 48 s on 16 vCPUs (AMD EPYC).", "pydefect, finite-size charge corrections, 15 runs: 2 to 3 s each on 4 vCPUs (AMD EPYC), summing to 36 s.", "Its runs, timed or not, include those on the perfect crystal, and the semilocal search for the defect's structures."]}}